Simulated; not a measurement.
{"formula": "CoNi2Sn4", "space_group": "C2/m", "property": "electric field gradients and quadrupole couplings", "method": {"name": "r²SCAN", "program": "our DFT code", "known_error": "In our tests on 74 crystals, 83 quadrupole couplings of various elements lay typically 10% from the measured ones, and within 25% four times in five, though small ones can be far off."}, "notes": ["The gradients are for atoms at rest. Vzz is the tensor's principal value of largest size. A coupling is the size of eQVzz/h, for the isotope's tabulated quadrupole moment Q (Stone, IAEA, INDC(NDS)-0833, 2021). A site's number counts its element's sites in the structure's order.", "Spin–orbit coupling is left out, which can move the gradients at and beside Sn. In our tests it moved some heavy elements' by next to nothing, and Bi's in Bi₂Se₃ by over half.", "The gradient at Ni is less sure than the known error says. In our repeats of gradients over 0.3 × 10²¹ V/m² that passed our other checks, our DFT code's and VASP's sizes differed by over a quarter at 17 of 48 sites of Ni and 12 of 44 of Ir, against 4% of all others.", "The remaining notes are on the crystal's structure and ground state.", "r²SCAN puts the magnetic metals Cr, Fe and Co too low in energy beside many of their compounds, so one that has been made can seem unstable, most of all where that element is among its competing phases. r²SCAN puts grey tin, the reference for Sn, about 0.1 eV per atom too far below white tin, the metal (against the real difference in Mehl et al., arXiv:2010.07168). So a metal's formation energy can be about 0.1 eV too high for each Sn atom, as our fit to measured intermetallics also finds, with a wide scatter. That changes its energy above the hull only where elemental Sn is a competing phase."], "caution": "Some of these results are doubtful; see the notes after them.", "structure": {"cell": {"a": 12.203, "b": 4.018, "c": 5.218, "beta": 105.18}, "sites": [["Co", "2a", 0, 0, 0], ["Ni", "4i", 0.2165, 0, 0.3359], ["Sn", "4i", 0.1689, 0, 0.8108], ["Sn", "4i", 0.4272, 0, 0.6944]], "relaxed_in": "r²SCAN", "starting_structure": "a calculated one from the Alexandria database"}, "values": {"sites": {"Co": {"Vzz_1e21_V_per_m2": -1.8, "asymmetry": 0.42, "Vzz_axis": "along a", "isotope": "59Co", "quadrupole_coupling_size_MHz": 18.3, "highest_NQR_line_MHz": 3.84}, "Ni": {"Vzz_1e21_V_per_m2": 2.81, "asymmetry": 0.06, "isotope": "61Ni", "quadrupole_coupling_size_MHz": 11.0, "highest_NQR_line_MHz": 5.5}, "Sn1": {"Vzz_1e21_V_per_m2": -18.8, "asymmetry": 0.21}, "Sn2": {"Vzz_1e21_V_per_m2": -13.8, "asymmetry": 0.68}}}, "ground_state": {"method": "r²SCAN", "program": "our DFT code", "energy_above_hull_meV_per_atom": 47, "magnetic_order": "none"}, "notes_on_the_results": {"notes": ["By Löwdin's projections, Co's d orbitals hold 8.12 electrons, and dxy + dx²−y² − (dxz + dyz)/2 − dz² is +0.01, with z along the axis of Vzz. These counts move charge from anions to cations, so they compare only between sites with like neighbours, and to about 0.03 electron. A positive imbalance makes Vzz more positive, but uneven p orbitals, which aren't counted, often outweigh it.", "At Ni, Sn1 and Sn2, a coarser mesh of k-points may change the gradient by up to a quarter, or by 0.04 × 10²¹ V/m² where it is small."]}, "run_times": {"this_property": ["Our DFT code, r²SCAN single point with electric field gradients, 2 runs (7 atoms): 28 s (1,600 k-points) and 63 s (3,600 k-points) on 16 vCPUs (AMD EPYC).", "Our DFT code, r²SCAN single point (7 atoms, 768 k-points): 18 s on 16 vCPUs (AMD EPYC).", "Together these used 29 vCPU-minutes."]}}